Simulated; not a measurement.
{"step": "Cu(dmap)2* → Cu(dmap)* + dmap*", "abbreviations": {"dmap": "1-dimethylamino-2-propoxide, C5H12NO"}, "face": "Cu(111)", "about": "Part of a network of reactions for the thermal atomic layer deposition of Cu on itself. The slab was cut from the crystal at rev-vdW-DF2's lattice (a = 3.608 Å), and is 6.2 Å thick, with its lowest 50% of atoms held. In rev-vdW-DF2's tests of this slab with Cl, CO and an adatom, a finer k-mesh than the energies' moved an energy of adsorption by up to 0.02 eV (1.4%), a wider cell (where the site was the same) by 0.03 eV (2.2%), and more held layers by 0.04 eV (3.0%), where the percentages are of those energies' mean size.", "method": "Plane-wave PAW DFT in our DFT code. rev-vdW-DF2 made the structures and vibrations, from starts that learned potentials proposed, and r²SCAN+rVV10, optB88-vdW and RPBE are single points on those structures. optB88-vdW is close kin to rev-vdW-DF2, so their agreement shows little, and RPBE has no dispersion, so it binds large fragments too weakly. A star marks what is adsorbed. Each fragment is alone in its cell on a clean face, where a film that grows is crowded and rough. Energies are electronic, with no zero-point energy unless they say so. The slab is Cu100, with its lowest 50 atoms held, in a cell of 1.41 nm² by 25 Å, with a dipole correction. Its k-mesh is 2×2 shifted for structures and 3×3 shifted for energies, which are extrapolated from a Gaussian smearing of 0.2 eV. Each energy had a search for lower electronic states. rev-vdW-DF2's also tested for a magnet, and the other methods have spin only where it found one. Wavenumbers are with the slab held still, so by the reduced mass the stretch of a bond to one of its atoms is too low, by up to about half where that atom is much the lighter. Reactants and products are each at their lowest found, and apart, from runs that aren't among those timed here. For a metal complex that any cycle doses, a whole silane, H2, O2, O3 and N2O, that is only among the forms in which it lands from the gas. Free molecules and solids were relaxed in rev-vdW-DF2 too, in cells and meshes of their own, and each method has one cutoff for them and the slab. Atoms count as bonded within 1.22 times the sum of their covalent radii plus 0.1 Å, and hollows of different stacking aren't told apart.", "search": "The learned potential PET-MAD began 32 scans, and refined the lowest, which it also tried at 24 other places. Another learned potential climbed from 32 copies of the lowest tops. DFT tried 4 of the lowest paths, and a lower one may exist. Moves between sites and conformers are taken to be faster than the step. One calculator jumped between all these structures, which is the likely cause of any warning on its trajectory's energy.", "known_errors": ["Against 15 barriers of small molecules on Ru, Rh, Ir and NiAl, derived from measurements (three are those of functionals that match molecular beams, one of them RPBE), the mean absolute error was 0.41 eV (46% of the mean size) in rev-vdW-DF2, 0.50 (55%) in r²SCAN+rVV10, 0.35 (39%) in optB88-vdW and 0.16 (18%) in RPBE. On average rev-vdW-DF2 put the 7 from the gas 0.56 eV (77%) too low, the 5 splittings on the surface 0.29 eV (31%) too low and the 3 recombinations 0.28 eV (22%) too high. In rev-vdW-DF2, 29 differences between them of over 0.2 eV (0.87 on average) were 58% off, and 86% had the right sign. So rev-vdW-DF2 missed our pass mark (0.2 eV and 25%, with differences under 50% off and 85% right in sign). RPBE met it. Trends between faces are barely tested. No measured case had a halogen, a precursor or a large ligand, or was on Mo or a silicide.", "In all 26 whole reactions that were checked against tabulated enthalpies (of metal halides, carbonyls and RuO₄), all four methods put the way from the gaseous precursor to the film too far uphill, by a mean 1.6 to 1.9 eV a molecule (47% to 57% of the mean size). Their spread doesn't show this error, and how it's shared among the steps is unknown.", "A random 162 steps were searched again on PET-MAD alone, about three times as hard and from another seed. In rev-vdW-DF2 its top was over 0.1 eV lower (about 14% of a typical barrier) in 24, and that much higher in 11. Only 10 of the lower ones were converged saddles that lead to the products, and those were at most 0.5 eV lower.", "As a test of the program alone, VASP made r²SCAN+rVV10 single points on the same structures for 1099 steps of smaller fragments without spin. Its barriers differed from our DFT code's by a mean 0.004 eV (0.6% of their mean size), and by at most 0.03."], "outcome": "The top is a saddle that was converged on DFT's forces, with a negative curvature along its mode. DFT relaxations from its two sides gave the structures before and after it. Those could stop at 0.05 eV/Å, so either may be a shelf and no true minimum.", "top_above_the_reactants_eV": {"rev-vdW-DF2": 0.26, "r²SCAN+rVV10": 0.14, "optB88-vdW": 0.27, "RPBE": 0.59, "range": "0.45 eV, 143% of their mean size (0.13 eV without RPBE)"}, "top_above_the_free_molecule_eV": {"rev-vdW-DF2": -1.99, "r²SCAN+rVV10": -2.5, "optB88-vdW": -2.24, "RPBE": 0.62, "range": "3.12 eV, 170% of their mean size (0.51 eV without RPBE)", "signs": "differ, but only by RPBE's"}, "reaction_energy_eV": {"rev-vdW-DF2": -0.47, "r²SCAN+rVV10": -0.74, "optB88-vdW": -0.4, "RPBE": -0.17, "range": "0.57 eV, 128% of their mean size (0.34 eV without RPBE)", "signs": "agree"}, "rates": {"about": "By transition-state theory, at kT/h over the highest in free energy of the top and the two sides, with no tunnelling, diffusion or count of equivalent paths. Where two fragments meet, a constant is per site, and is to be multiplied by both coverages. The adsorbate's atoms vibrate harmonically on a rigid slab, with imaginary modes and those under 50 cm⁻¹ raised to that, which understates the entropy of what is loosely bound.", "°C": [200, 300, 400], "forward": {"rev-vdW-DF2_zero_point_change_to_the_top_eV": 0.0, "rev-vdW-DF2_prefactor_over_the_top_at_300_°C_per_s": "1.5e+12", "log10_rate_constant_per_s": {"rev-vdW-DF2": [9.4, 9.9, 10.2], "r²SCAN+rVV10": [10.6, 10.9, 11.1], "optB88-vdW": [9.3, 9.8, 10.2], "RPBE": [5.8, 6.9, 7.7], "range": [4.8, 4.0, 3.4], "range_without_RPBE": [1.3, 1.1, 0.9]}}, "backward": {"rev-vdW-DF2_zero_point_change_to_the_top_eV": -0.05, "rev-vdW-DF2_prefactor_over_the_top_at_300_°C_per_s": "4.7e+12", "log10_rate_constant_per_s": {"rev-vdW-DF2": [5.4, 6.7, 7.6], "r²SCAN+rVV10": [3.8, 5.3, 6.5], "optB88-vdW": [6.1, 7.3, 8.1], "RPBE": [5.1, 6.4, 7.4], "range": [2.3, 2.0, 1.6], "range_without_RPBE": [2.3, 2.0, 1.6]}}, "from_the_gas": {"about": "Of an ideal gas that is trapped at every collision, and then either leaves or takes this step, on 15 sites a nm².", "collisions_per_site_and_s_at_10_Pa": [4900.0, 4500.0, 4100.0], "log10_chance_per_collision": {"rev-vdW-DF2": [0.0, 0.0, 0.0], "r²SCAN+rVV10": [0.0, 0.0, 0.0], "optB88-vdW": [0.0, 0.0, 0.0], "RPBE": [-13.0, -11.7, -10.8], "range": [13.0, 11.7, 10.8], "range_without_RPBE": [0.0, 0.0, 0.0]}}}, "in_rev-vdW-DF2": {"apart": {"Cu(dmap)2*": "Cu to 2 Cu; O to 1 Cu (×2)", "Cu(dmap)*": "Cu to 4 Cu; O to 3 Cu", "dmap*": "O to 3 Cu; N to 1 Cu"}, "along_the_path": {"before": {"eV_against_the_top_on_the_structures_mesh": -0.18, "parting_Cu1–O27_Å": 1.92, "bonded": "Cu to 3 Cu; O to 1 Cu (×2)"}, "top": {"eV_against_the_top_on_the_structures_mesh": 0.0, "parting_Cu1–O27_Å": 2.57, "bonded": "Cu to 3 Cu; O to 1 Cu; O to 3 Cu"}, "after": {"eV_against_the_top_on_the_structures_mesh": -0.69, "parting_Cu1–O27_Å": 4.4, "bonded": "Cu to 3 Cu; O to 1 Cu; O to 3 Cu; N to 1 Cu"}}, "at_the_top": {"bonds_to_the_slab_Å": {"Cu1–Cu(s)": [2.36, 2.48, 2.62], "O8–Cu(s)": [2.06], "O27–Cu(s)": [2.02, 2.17, 2.19]}, "own_bonds_Å": {"C2–C6": 1.52, "Cu1–O8": 2.03, "C6–O8": 1.42, "C6–C9": 1.53, "Cu1–N12": 2.12, "C9–N12": 1.49, "N12–C13": 1.48, "N12–C17": 1.48, "C21–C25": 1.52, "C25–O27": 1.44, "C25–C28": 1.52, "C28–N31": 1.48, "N31–C32": 1.48, "N31–C36": 1.47}, "bader_charge_e": -0.61, "bader_charges_e": {"Cu1": 0.46, "C2": 0.01, "C6": 0.54, "O8": -1.06, "C9": 0.28, "N12": -0.94, "C13": 0.31, "C17": 0.3, "C21": 0.02, "C25": 0.49, "O27": -1.07, "C28": 0.3, "N31": -0.93, "C32": 0.29, "C36": 0.3}, "work_function_eV": {"clean": 5.04, "with_it": 3.44}, "d_band_centre_of_the_bonded_atoms_when_clean_eV": -2.45, "largest_move_of_a_slab_atom_Å": 0.21, "wavenumbers_cm-1": "3 36 52 56 63 71 79 92 117 119 124 153 167 173 178 182 190 206 221 231 238 245 263 288 295 304 316 336 345 398 409 437 451 455 465 507 511 525 534 819 820 831 832 891 902 911 913 982 990 1008 1009 1038 1053 1062 1065 1081 1084 1101 1109 1144 1151 1165 1167 1221 1224 1254 1260 1281 1287 1299 1300 1336 1344 1345 1353 1382 1388 1400 1402 1414 1414 1417 1419 1423 1424 1426 1429 1434 1435 1436 1448 1453 1454 2801 2832 2846 2853 2862 2866 2874 2883 2886 2919 2927 2934 2956 2961 2964 2969 3000 3001 3003 3004 3007 3017 3018 3048", "structure_Å": "Cu1 0.00 0.00 1.94; C2 -3.50 1.91 3.22; H3 -3.71 2.43 4.17; H4 -4.35 1.25 2.99; H5 -3.43 2.66 2.42; C6 -2.21 1.10 3.32; H7 -2.31 0.43 4.20; O8 -2.00 0.27 2.19; C9 -1.01 2.02 3.53; H10 -1.14 2.64 4.45; H11 -0.95 2.71 2.67; N12 0.27 1.27 3.61; C13 0.38 0.58 4.90; H14 -0.41 -0.18 5.00; H15 1.36 0.09 4.98; H16 0.28 1.30 5.74; C17 1.41 2.21 3.47; H18 2.35 1.64 3.47; H19 1.33 2.75 2.52; H20 1.42 2.93 4.31; C21 1.76 -2.63 3.64; H22 1.70 -1.54 3.76; H23 1.71 -3.11 4.63; H24 2.74 -2.86 3.19; C25 0.65 -3.12 2.72; H26 0.81 -4.20 2.53; O27 0.74 -2.42 1.47; C28 -0.74 -2.90 3.30; H29 -0.76 -3.17 4.38; H30 -0.98 -1.82 3.21; N31 -1.82 -3.64 2.61; C32 -3.11 -3.04 3.01; H33 -3.23 -3.08 4.12; H34 -3.15 -1.99 2.68; H35 -3.94 -3.60 2.55; C36 -1.81 -5.05 3.04; H37 -1.92 -5.13 4.14; H38 -0.87 -5.54 2.74; H39 -2.63 -5.59 2.55; Cu(s) 0.85 0.81 -0.11; Cu(s) -0.54 -1.45 0.00; Cu(s) -1.80 0.78 0.20; Cu(s) 2.11 -1.41 0.12; Cu(s) 0.78 -3.75 -0.05"}}, "notes": ["Whatever has over nine atoms other than H is in a wider cell than the rest. Each energy is taken against its own cell's clean slab."], "doubts": ["Some of these results are doubtful; see the notes after them."], "notes_on_the_results": {"doubts": ["On a rigid slab the saddle has no imaginary mode, so its lowest one is left out of the rates."]}, "run_times": ["a search for a fragment's poses with the learned potential PET-MAD (139 atoms): 3,392 s on 16 vCPUs (Intel Xeon).", "a search for a step's saddles with the learned potential PET-MAD (139 atoms): 2,575 s on 16 vCPUs (AMD EPYC).", "rev-vdW-DF2 search for a saddle and its ends in our DFT code, with the learned potential PET-MAD choosing the steps, 2 runs (139 atoms): 1,318 to 4,494 s each on 16 vCPUs (Intel Xeon).", "rev-vdW-DF2 relaxation of a slab in our DFT code (100 atoms): 52 s on 16 vCPUs (AMD EPYC).", "rev-vdW-DF2 single point on a slab in our DFT code, with a search for lower electronic states, 3 runs (100 to 139 atoms): 39 to 812 s each on 16 vCPUs (AMD EPYC, Intel Xeon).", "r²SCAN+rVV10 single point on a slab in our DFT code, with a search for lower electronic states, 2 runs (100 to 139 atoms): 264 to 381 s each on 16 vCPUs (AMD EPYC).", "optB88-vdW single point on a slab in our DFT code, with a search for lower electronic states, 2 runs (100 to 139 atoms): 115 to 194 s each on 16 vCPUs (AMD EPYC, Intel Xeon).", "RPBE single point on a slab in our DFT code, with a search for lower electronic states, 2 runs (100 to 139 atoms): 108 to 118 s each on 16 vCPUs (AMD EPYC, Intel Xeon).", "searches for saddles and their ends with a learned potential, and not DFT (139 atoms): 37 s on one shared H100.", "rev-vdW-DF2 force constants of an adsorbate by finite differences in our DFT code, 7 runs (139 atoms): 883 to 1,960 s each on 16 vCPUs (AMD EPYC, Intel Xeon)."]}